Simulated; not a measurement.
{"material": "VB", "structure_type": "space group Cmcm", "space_group": "Cmcm (63)", "method": "Plane-wave PAW DFT, on a perfect, fully ordered crystal. r²SCAN, PBEsol and RPBE each relaxed it at 0 K within its space group, and searched its primitive cell for a lower electronic or magnetic state. Each keeps its own lattice. The main method is r²SCAN, whose lattice and moments any further method takes, with no such search. Spin–orbit coupling is left out unless it's named. The linearised Boltzmann equation was solved with harmonic phonons and their couplings from density-functional perturbation theory. It leaves out thermal expansion, anharmonicity, defects, and scattering by other electrons or by spins. A mean resistivity is that of the mean conductivity. A mean free path is the Fermi surface's ρλ over the resistivity, unless it's weighted by the current.", "lab_check": "This method missed its lab check. At room temperature the main method differed from the measured phonon-limited resistivities of 10 compounds by a factor of 1.6 on average (7 too low). Studies of one compound can differ by 70%. It differed from 16 less certain values, most of which include defects' resistance, by a factor of 1.9 on average (15 too low).", "conventional_cell_by_method": {"r²SCAN": {"a_A": 3.0302, "b_A": 8.0028, "c_A": 2.9571}, "PBEsol": {"a_A": 3.0145, "b_A": 7.9705, "c_A": 2.9473}, "RPBE": {"a_A": 3.0649, "b_A": 8.0805, "c_A": 2.9843}}, "primitive_cell_in_r²SCAN": {"vectors_A": [[1.5151, -4.0014, 0.0], [1.5151, 4.0014, 0.0], [0.0, 0.0, 2.9571]], "fractional_sites": [["V", 0.8524, 0.1476, 0.25], ["V", 0.1476, 0.8524, 0.75], ["B", 0.5627, 0.4373, 0.25], ["B", 0.4373, 0.5627, 0.75]]}, "by_method": {"r²SCAN": {"resistivity_uohm_cm": {"295 K": {"along a": 13.2, "along b": 8.66, "along c": 8.82, "mean": 9.85}, "373 K": {"along a": 18.6, "along b": 12.3, "along c": 12.4, "mean": 13.9}, "673 K": {"along a": 37.8, "along b": 25.6, "along c": 25.6, "mean": 28.7}}, "at_295_K": {"mean_free_path_nm": {"along a": 13.7, "along b": 13.8, "along c": 13.4}, "current_weighted_mean_free_path_nm": {"along a": 15.1, "along b": 15.1, "along c": 14.6}}, "on_the_0_K_Fermi_surface": {"electron_phonon_coupling": 0.201, "transport_coupling": {"along a": 0.197, "along b": 0.205, "along c": 0.202}, "log_mean_phonon_meV": 42.6, "squared_plasma_energy_eV2": {"along a": 12.3, "along b": 19.9, "along c": 19.5}}}, "PBEsol": {"resistivity_uohm_cm": {"295 K": {"along a": 11.7, "along b": 7.73, "along c": 7.9, "mean": 8.79}, "373 K": {"along a": 16.5, "along b": 11.0, "along c": 11.2, "mean": 12.4}, "673 K": {"along a": 33.6, "along b": 23.0, "along c": 23.1, "mean": 25.7}}, "at_295_K": {"mean_free_path_nm": {"along a": 14.6, "along b": 14.6, "along c": 14.3}, "current_weighted_mean_free_path_nm": {"along a": 16.1, "along b": 15.9, "along c": 15.5}}, "on_the_0_K_Fermi_surface": {"electron_phonon_coupling": 0.184, "transport_coupling": {"along a": 0.18, "along b": 0.188, "along c": 0.184}, "log_mean_phonon_meV": 43.1, "squared_plasma_energy_eV2": {"along a": 12.7, "along b": 20.5, "along c": 19.8}}}, "RPBE": {"resistivity_uohm_cm": {"295 K": {"along a": 13.8, "along b": 9.04, "along c": 9.2, "mean": 10.3}, "373 K": {"along a": 19.3, "along b": 12.7, "along c": 12.9, "mean": 14.4}, "673 K": {"along a": 38.8, "along b": 26.3, "along c": 26.2, "mean": 29.4}}, "at_295_K": {"mean_free_path_nm": {"along a": 13.0, "along b": 13.0, "along c": 12.8}, "current_weighted_mean_free_path_nm": {"along a": 14.3, "along b": 14.2, "along c": 13.8}}, "on_the_0_K_Fermi_surface": {"electron_phonon_coupling": 0.191, "transport_coupling": {"along a": 0.187, "along b": 0.195, "along c": 0.192}, "log_mean_phonon_meV": 41.0, "squared_plasma_energy_eV2": {"along a": 11.4, "along b": 18.6, "along c": 18.1}}}}, "mean_resistivity_at_295_K": {"range_across_methods_as_percent_of_their_mean": 16.0, "over_copper's_in_the_same_functional": {"r²SCAN": 5.94, "PBEsol": 5.42, "RPBE": 5.51}}, "convergence_in_r²SCAN_at_295_K": {"meshes": {"electrons": [20, 20, 20], "phonons": [5, 5, 5], "scattering": [20, 20, 20]}, "compared_with": "only a scattering mesh of half the divisions", "largest_change_of_the_resistivity_along_an_axis_percent": -0.1}, "run_times": ["r²SCAN relaxation of the crystal, with a search for lower electronic states, in the DFT code (4 atoms): 133 s on 32 vCPUs (AMD EPYC 9755).", "PBEsol relaxation of the crystal, with a search for lower electronic states, in the DFT code (4 atoms): 115 s on 32 vCPUs (Intel Xeon).", "RPBE relaxation of the crystal, with a search for lower electronic states, in the DFT code (4 atoms): 80 s on 32 vCPUs (AMD EPYC 9755).", "r²SCAN phonons and phonon-limited resistivity, in the DFT code, 2 runs (4 atoms): 92 to 101 s each on one H100.", "PBEsol phonons and phonon-limited resistivity, in the DFT code, 2 runs (4 atoms): 70 to 87 s each on one H100.", "RPBE phonons and phonon-limited resistivity, in the DFT code, 2 runs (4 atoms): 69 to 80 s each on one H100."]}